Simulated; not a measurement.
{"formula": "ScCo4P2", "space_group": "P4_2/mnm", "property": "Bader charges", "method": {"name": "r²SCAN, with Bader's analysis of the density", "program": "our DFT code", "known_error": "In our tests on over 100 crystals, our DFT code's and VASP's mean charges of an element differed by 0.01 e in the median, and by about 0.3 e at most, in perchlorates, where our DFT code's match a calculation with all the electrons."}, "notes": ["A Bader charge is not an oxidation state: in a salt it's usually smaller, and in an alloy it also counts how the atoms share the space.", "Our own script averages the atoms' charges, and gives any maximum of the density on a bond between two like atoms of a non-metal or metalloid to those atoms.", "Electrons between the atoms, as in an electride, count as an atom's unless the density has a maximum there.", "The remaining notes are on the crystal's structure and ground state.", "r²SCAN puts the magnetic metals Cr, Fe and Co too low in energy beside many of their compounds, so one that has been made can seem unstable, most of all where that element is among its competing phases.", "r²SCAN can give a metal moments that are too large, or that the real one lacks, and can choose the wrong order."], "caution": "The crystal's structure or ground state is in some doubt; see the notes after the results.", "values": {"mean_charges_e": {"Sc": 1.64, "Co": 0.03, "P": -0.88}, "mean_basin_volumes_Å3": {"Sc": 10.0, "Co": 10.8, "P": 15.0}}, "structure": {"cell": {"a": 6.864, "c": 3.531}, "sites": [["Sc", "2a", 0, 0, 0], ["Co", "8i", 0.1632, 0.5786, 0], ["P", "4f", 0.2767, 0.2767, 0]], "relaxed_in": "r²SCAN", "starting_structure": "a calculated one, made by putting other elements into a structure from the Materials Project or the Crystallography Open Database and relaxing it with the learned potential PET-OMat"}, "ground_state": {"method": "r²SCAN", "program": "our DFT code", "energy_above_hull_meV_per_atom": 49, "magnetic_order": "antiferromagnetic"}, "notes_on_the_results": {"notes": ["The remaining notes are on the crystal's structure and ground state.", "Against the structure on which the magnetic orders were first compared, the lowest one's relaxation strains the crystal by up to 1.8% and shifts atoms by up to 0.05 Å."]}, "run_times": {"this_property": ["Our DFT code, r²SCAN single point with Bader charges (14 atoms, 504 k-points, spin-polarised): 48 s on 16 vCPUs (AMD EPYC)."]}}